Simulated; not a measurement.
{"formula": "CsHgVBr6", "space_group": "C2", "property": "refractive index and optical absorption", "method": {"name": "r²SCAN+U+rVV10 by independent particles, moved to HSE06's gap, without excitons, local fields, phonons or spin–orbit coupling", "program": "dft", "known_error": "We have no test on magnets, and in our tests on 54 other crystals with direct gaps over 1.2 eV, it missed the refractive index measured below the gap by 3% on average."}, "notes": ["In a magnet one shift for all transitions is crude, and those within an ion's own shell, which colour many such crystals, are missing. If p, d or f levels of Hg form a band edge, spin–orbit coupling mixes them, which can brighten a weak or forbidden transition, though not one that parity forbids, and can shrink the spread between polarisations.", "HSE06 can hold up moments and open a false gap in a compound that is really a metal, as many with one d electron or a mixed valence are.", "The onsets share the error of HSE06's gap. In our tests on 44 magnetic insulators of 3d metals, HSE06 missed the measured gap, mostly an edge of absorption, by 0.7 eV on average, and was usually too wide.", "The remaining notes are on the crystal's structure and ground state.", "In our tests on five chlorides and bromides, the gap in r²SCAN with a U was up to 1.5 eV too narrow.", "r²SCAN+U+rVV10 can choose the wrong magnetic order, or give one to a crystal that really has none.", "With a U, an order of the d orbitals can distort a crystal far more than it really does."], "caution": "The crystal's structure or ground state is in some doubt; see the notes after the results.", "structure": {"cell": {"a": 7.054, "b": 11.933, "c": 7.924, "beta": 91.45}, "sites": [["Cs", "2a", 0, 0, 0], ["Hg", "2b", 0, 0.3262, 0.5], ["V", "2b", 0, 0.6664, 0.5], ["Br", "4c", 0.1231, 0.5082, 0.6948], ["Br", "4c", 0.1626, 0.8045, 0.6943], ["Br", "4c", 0.2056, 0.1722, 0.6876]], "relaxed_in": "r²SCAN+U+rVV10 (U = 1 eV on V)", "starting_structure": "a calculated one from the Alexandria database"}, "values": {"refractive_index_at_long_wavelengths": 1.88, "electronic_permittivity": 3.54, "refractive_index_at_589_nm": 1.96, "refractive_index_at_589_nm_by_polarisation": {"at 26° from c": 1.89, "at 27° from a": 1.99, "nearly perpendicular to the ac plane": 2.01}, "birefringence_at_long_wavelengths": 0.087, "birefringence_at_589_nm": 0.123, "abbe_number": null, "onset_of_direct_absorption_at_1_per_μm_eV": 2.61, "onset_above_band_gap_eV": 0.19, "onset_of_direct_absorption_at_10_per_μm_eV": 4.39, "direct_absorption_at_589_nm_per_μm": 0, "efficiency_of_an_ideal_solar_cell_0.5_μm_thick_by_direct_absorption_percent": 8.0}, "ground_state": {"method": "r²SCAN+U+rVV10", "program": "dft", "energy_above_hull_meV_per_atom": 75, "magnetic_order": "antiferromagnetic"}, "notes_on_the_results": {"notes": ["Every transition is moved up by 1.13 eV, which makes the least direct gap 2.55 eV, as in HSE06. The band gap in HSE06 is 2.43 eV, and without phonons nothing is absorbed between the two.", "The transition across r²SCAN+U+rVV10's least direct gap is forbidden or nearly so: its Kane energy 2|p|²/m is under 0.01 eV. No transition at that point up to 3.0 eV higher has a mean Kane energy of 1 eV.", "Some polarisation reaches 1 per μm at 2.58 eV, and at 3.20 eV all of them do, a spread of 0.62 eV. The first polarisation lies at 13° from b and the last at 12° from c, 83° apart. In between, the strongest absorption falls back to 0.01 per μm, at 3.08 eV.", "Up to 10 eV, the mean ε₂, smoothed by 0.1 eV, has 6 peaks, of which the lowest in energy and the most prominent are 0.31 at 2.8 eV, 3.4 at 4.9 eV, 2.8 at 6.1 eV and 2.5 at 7.1 eV.", "The mean index rises by 0.1097 from 656 to 486 nm, for an Abbe number of 8.8, which doesn't count, since the crystal absorbs at or near those wavelengths.", "Sunlight (AM1.5G) offers 7.1 mA/cm² above the band gap of 2.43 eV, of which a film 500 nm thick on a mirror, with no reflection at its front, absorbs 4.1 by direct transitions. With only the radiative loss of a perfect absorber with that gap, a film's efficiency would be 8.0%.", "The remaining notes are on the crystal's structure and ground state.", "The crystal's relaxation began in space group P312 with 9 atoms in the primitive cell, and didn't keep that symmetry."]}, "run_times": {"this_property": ["HSE06 single point with band energies (18 atoms, 12 k-points, bands at 6 k-points, spin-polarised): 80 s on 32 vCPUs (Intel Xeon).", "r²SCAN+U+rVV10 single point with independent-particle optics (18 atoms, 64 k-points, 32-point k-mesh for the optics, 207 bands, k·p interpolation between the k-points, spin-polarised): 4.3 min on 16 vCPUs (Intel Xeon).", "r²SCAN+U+rVV10 single point with independent-particle optics (18 atoms, 64 k-points, 1 k-point for the optics, 41 empty bands, spin-polarised): 3.0 min on 16 vCPUs (Intel Xeon).", "Together these used 2.7 vCPU-hours."]}}